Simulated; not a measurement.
{"formula": "La2CuAs3O", "space_group": "Pnma", "property": "band gap", "method": {"name": "HSE06, without phonons or spin–orbit coupling", "program": "dft", "known_error": "In our tests HSE06 closed several narrow gaps, of up to 0.3 eV, and an optical one of 0.75 eV. A zero can also be false where the real crystal has a lower symmetry."}, "notes": ["The calculation keeps the crystal's symmetry, so it could miss a gap that needs orbitals or charges to order, or atoms to pair."], "values": {"band_gap_eV": 0.0}, "structure": {"cell": {"a": 35.881, "b": 4.042, "c": 4.114}, "sites": [["La", "4c", 0.0343, 0.25, 0.2492], ["La", "4c", 0.3231, 0.25, 0.174], ["Cu", "4c", 0.25, 0.25, 0.6723], ["As", "4c", 0.106, 0.25, 0.7556], ["As", "4c", 0.2093, 0.25, 0.1722], ["As", "4c", 0.3917, 0.25, 0.6422], ["O", "4c", 0.0002, 0.25, 0.7494]], "relaxed_in": "r²SCAN", "starting_structure": "a guess, made by putting other elements into another crystal's structure, and relaxing or resizing it with learned potentials"}, "ground_state": {"method": "r²SCAN", "program": "dft", "energy_above_hull_meV_per_atom": 0, "band_gap_eV": 0.0, "magnetic_order": "none"}, "run_times": {"this_property": ["HSE06 single point with band energies (28 atoms, 36 k-points, bands at 6 k-points): 84 s on 32 vCPUs (Intel Xeon).", "HSE06 single point (28 atoms, 36 k-points): 1.9 min on 32 vCPUs (Intel Xeon).", "Together these used 1.8 vCPU-hours."]}}